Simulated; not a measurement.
{"conductor": "TaAs (TaAs type)", "space_group": "I4_1md (109)", "shape": "a free-standing wire along [100]", "atoms_in_the_bare_cut's_repeat": "Ta27As27", "nominal_diameter_nm_at_r²SCAN's_lattice": 1.86, "series": ["The wires of TaAs (TaAs type) along [100]"], "about": "The ballistic conductance counts the channels that are open along the current, with the atoms at rest. It's the most that this perfect periodic structure could pass, with ideal contacts, and isn't a resistivity: a real line conducts far less once it's longer than a mean free path, and roughness can scatter its surface's states most.", "method": "Plane-wave PAW DFT in VASP, in r²SCAN, PBEsol and RPBE, at 450 eV, with the datasets As and Ta_pv, about 11 Å of vacuum and no dipole correction. The structure is r²SCAN's, and in PBEsol and RPBE it's scaled evenly to that method's own bulk volume, without being relaxed again. The self-consistent run, which gives the work function, has a Gaussian smearing of 0.06 eV, and k-points that span 60 Å or more. In its fixed potential we took the bands and their slopes at 69 k-points in r²SCAN, on a mesh that is 3 times as fine near the Fermi level. Our own script then continued each level linearly across its cell of that mesh, found the chemical potential at 300 K, and averaged the number of open channels over the electrons' energies. The bulk's values are calculated likewise, along the same direction, with our tests' finer mesh and shorter step, which may still leave them a few per cent too high. The nominal diameter and cross-section are those of a cylinder that holds the conductor's atoms at the bulk's mean volume for an atom. The excess energy is at 0 K, over as much of the bulk crystal as its atoms make. 1 fΩ m² is 10⁻¹⁵ Ω m², and one quantum is 77.5 µS.", "structure_found_by": "Of the round cuts of about this diameter through the crystal, we took the one that breaks the fewest bonds for its girth and keeps near the formula, by a count of bonds and not by DFT. It keeps r²SCAN's bulk lattice along its axis, in the shortest repeat. PBEsol relaxed all its atoms, both as cut and from a shaken start with no symmetry. The shaken one ended no lower, to within 14 meV, so r²SCAN then relaxed the other. Longer repeats and other packings weren't searched, so it needn't be the lowest form, and a real wire might reconstruct or break up. r²SCAN's relaxation has 0.1 eV of smearing, and k-points that span 40 Å or more. With those it also tried a start with parallel moments and one with mixed signs. The cell is 0.146 eV lower with moments, so it was relaxed again with them, and the other methods start from those. Each method's final run also started from larger moments, whose state is taken, with no further relaxation, if it's over 3 meV lower. Another magnetic order may be lower still.", "tests": "Our sums gave free electrons' exact conductance within 1% in one, two and three dimensions, but they can miscount at a node or a small gap, usually upwards, unless the mesh there is very fine. Several metals' bulk conductances are within about 1% of those that a second code, our DFT code, gave by another method, and CoSi's and CuAl2's within 3%. A finer mesh moved most tested bulks' by at most about 1%. In six wires, of Cu, Ru, Mo, NiAl, CoSi and NbAs, a cutoff of 600 eV, 5 Å more vacuum or denser k-points in the self-consistent run moved r²SCAN's conductance by at most 1.3%, its excess energy by 0.2% and its work function by 0.09 eV (2%). Two other settings matter more. ", "lab_check": "The conductance hasn't been checked against measurements. The work functions missed our check, on 24 clean faces of ten elements, in films of 1.5 nm or more, against Derry, Kern and Worth's recommended values (as arXiv:1902.07811 quotes them). On average r²SCAN's were 0.28 eV (5.9%) off, PBEsol's 0.20 eV (4.2%) and RPBE's 0.41 eV (8.7%), mostly too low, where our mark was 5%. Their changes between faces were 38 to 43% off, against a mark of 35%, though about 89% had the right sign.", "doubts": ["Some of these results are doubtful; see the notes after them."], "results": {"r²SCAN": {"ballistic_conductance_along": {"[100]": {"in_quanta_of_2e2_over_h": 5.66, "per_area_of_the_cross_section_per_fOhm_m2": 0.161, "the_bulk's_per_fOhm_m2": 0.0381, "over_the_bulk's": 4.22, "quanta_with_the_chemical_potential_shifted_by_eV": {"-0.2": 7.5, "-0.1": 6.56, "+0.1": 5.61, "+0.2": 7.44}, "percent_in_the_up_spin": 61, "conductivity_over_the_bulk's_if_all_states_had_one_lifetime": 1.71}}, "density_of_states_at_the_chemical_potential_per_eV_and_atom_of_the_conductor": 0.356, "the_bulk's_density_of_states": 0.0314, "work_function_eV": 4.23, "excess_energy_eV_per_atom": 0.523, "excess_energy_per_nominal_surface_J_m2": 2.25, "moments_in_the_atoms'_spheres_muB": {"least": -0.32, "most": 0.56, "sum": 1.29}}, "PBEsol": {"lengths_scaled_by": 0.994, "ballistic_conductance_along": {"[100]": {"in_quanta_of_2e2_over_h": 7.02, "per_area_of_the_cross_section_per_fOhm_m2": 0.202, "the_bulk's_per_fOhm_m2": 0.0376, "over_the_bulk's": 5.37, "quanta_with_the_chemical_potential_shifted_by_eV": {"-0.2": 8.77, "-0.1": 7.25, "+0.1": 7.68, "+0.2": 9.42}, "percent_in_the_up_spin": 45, "conductivity_over_the_bulk's_if_all_states_had_one_lifetime": 1.98}}, "density_of_states_at_the_chemical_potential_per_eV_and_atom_of_the_conductor": 0.531, "the_bulk's_density_of_states": 0.0321, "work_function_eV": 4.24, "excess_energy_eV_per_atom": 0.563, "excess_energy_per_nominal_surface_J_m2": 2.45, "moments_in_the_atoms'_spheres_muB": {"least": -0.06, "most": 0.4, "sum": 0.38}}, "RPBE": {"lengths_scaled_by": 1.0099, "ballistic_conductance_along": {"[100]": {"in_quanta_of_2e2_over_h": 7.05, "per_area_of_the_cross_section_per_fOhm_m2": 0.197, "the_bulk's_per_fOhm_m2": 0.0378, "over_the_bulk's": 5.21, "quanta_with_the_chemical_potential_shifted_by_eV": {"-0.2": 8.22, "-0.1": 7.12, "+0.1": 6.94, "+0.2": 8.93}, "percent_in_the_up_spin": 58, "conductivity_over_the_bulk's_if_all_states_had_one_lifetime": 2.15}}, "density_of_states_at_the_chemical_potential_per_eV_and_atom_of_the_conductor": 0.479, "the_bulk's_density_of_states": 0.0355, "work_function_eV": 4.05, "excess_energy_eV_per_atom": 0.45, "excess_energy_per_nominal_surface_J_m2": 1.89, "moments_in_the_atoms'_spheres_muB": {"least": -0.04, "most": 0.52, "sum": 1.06}}, "PBEsol+SOC": {"no_result": "It's magnetic in PBEsol, and we added spin–orbit coupling only where there are no moments."}}, "agreement_on_the_conductance_per_area": {"[100]": {"range_across_methods_as_percent_of_their_mean": 22, "it_is": "above the bulk's in every method"}}, "inside_the_wire": {"about": "In r²SCAN. The shares of the conductance along [100] weigh each state by its projections on the atoms' spheres, which favour d orbitals.", "a_bond_joins_atoms_of_the_ideal_cut_within_A": 3.13, "percent_of_the_bulk's_bonds_lost": 12, "mean_change_in_a_bond's_length_percent": 0.3, "widest_distance_across_between_nuclei_A": 17.7, "percent_of_atoms_that_lost_a_bond": 33, "percent_of_the_conductance_on_those": 51}, "structure_in_r²SCAN": {"repeat_A": [[3.4446, 0.0, 0.0]], "currents'_directions": {"[100]": [1.0, 0.0, 0.0]}, "atoms_A": [["As", 1.722, 7.174, 11.445], ["Ta", 0.0, 7.175, 13.401], ["Ta", 0.0, 8.892, 10.474], ["As", 1.722, 8.913, 14.355], ["Ta", 0.0, 5.456, 10.474], ["As", 1.722, 5.437, 14.355], ["As", 1.722, 10.692, 11.366], ["Ta", 0.0, 10.6, 13.329], ["As", 1.722, 3.656, 11.366], ["Ta", 0.0, 3.75, 13.329], ["As", 0.0, 7.174, 8.506], ["Ta", 1.722, 7.174, 16.304], ["As", 0.0, 10.621, 8.537], ["Ta", 1.722, 10.617, 16.408], ["Ta", 1.722, 8.903, 7.532], ["As", 0.0, 8.85, 17.31], ["Ta", 0.0, 12.502, 10.403], ["As", 1.722, 12.24, 14.378], ["Ta", 1.722, 5.446, 7.532], ["As", 0.0, 5.499, 17.311], ["As", 0.0, 3.728, 8.535], ["Ta", 1.722, 3.733, 16.408], ["Ta", 0.0, 1.849, 10.403], ["As", 1.722, 2.111, 14.379], ["As", 1.722, 14.199, 11.662], ["Ta", 0.0, 14.034, 13.59], ["Ta", 1.722, 12.233, 7.389], ["As", 0.0, 12.476, 17.421], ["As", 0.0, 8.847, 5.505], ["Ta", 1.722, 8.772, 19.284], ["As", 0.0, 5.503, 5.505], ["Ta", 1.722, 5.579, 19.285], ["As", 1.722, 0.15, 11.663], ["Ta", 0.0, 0.318, 13.589], ["Ta", 1.722, 2.118, 7.388], ["As", 0.0, 1.875, 17.42], ["As", 0.0, 14.108, 8.07], ["Ta", 1.722, 14.006, 16.129], ["Ta", 1.722, 7.175, 4.679], ["As", 0.0, 7.176, 20.503], ["As", 0.0, 0.243, 8.069], ["Ta", 1.722, 0.343, 16.127], ["As", 0.0, 12.564, 5.26], ["Ta", 1.722, 11.508, 19.135], ["Ta", 1.722, 10.703, 5.097], ["As", 0.0, 10.435, 20.7], ["Ta", 0.0, 15.266, 10.234], ["As", 1.722, 15.891, 14.557], ["Ta", 1.722, 3.648, 5.095], ["As", 0.0, 3.915, 20.702], ["As", 0.0, 1.787, 5.258], ["Ta", 1.722, 2.843, 19.136], ["Ta", 0.0, -0.915, 10.233], ["As", 1.722, -1.541, 14.556]], "their_moments_muB": [0.0, 0.02, 0.01, 0.0, -0.01, 0.0, 0.0, 0.01, 0.0, 0.02, 0.0, 0.0, 0.0, 0.02, 0.0, 0.0, -0.02, 0.0, -0.01, 0.0, 0.0, 0.03, 0.05, 0.0, 0.0, -0.01, 0.01, -0.01, -0.01, 0.0, -0.01, 0.0, 0.0, 0.03, -0.04, -0.01, 0.0, 0.29, 0.57, 0.0, 0.0, 0.29, 0.0, 0.03, 0.01, 0.0, 0.32, -0.01, 0.02, 0.0, 0.0, 0.01, -0.34, -0.01]}, "notes_on_the_results": {"doubts": ["An atom moved by 0.8 Å from the ideal cut, so this has partly rebuilt itself, and may no longer have the named faces or the crystal's packing.", "It has moments in r²SCAN, unlike the bulk in these runs. r²SCAN tends to overestimate a metal's moments, so they may be too large or spurious."]}, "run_times": ["r²SCAN relaxation of a bulk crystal, in VASP, 2 runs (4 atoms): 40 to 210 s each on 16 vCPUs (AMD EPYC, Intel Xeon).", "r²SCAN bands of a bulk crystal, in VASP (4 atoms): 4,502 s on 32 vCPUs (Intel Xeon).", "PBEsol relaxation of a bulk crystal, in VASP, 2 runs (4 atoms): 20 to 116 s each on 16 vCPUs (AMD EPYC).", "PBEsol bands of a bulk crystal, in VASP (4 atoms): 2,964 s on 32 vCPUs (AMD EPYC).", "RPBE relaxation of a bulk crystal, in VASP, 2 runs (4 atoms): 23 to 119 s each on 16 vCPUs (AMD EPYC).", "RPBE bands of a bulk crystal, in VASP (4 atoms): 3,345 s on 32 vCPUs (AMD EPYC).", "PBEsol bands with spin–orbit coupling of a bulk crystal, in VASP (4 atoms): 20,873 s on 32 vCPUs (Intel Xeon).", "PBEsol relaxation of a wire, in VASP, which ended unfinished, 2 runs (54 atoms): 11,183 to 18,261 s each on 32 vCPUs (AMD EPYC, Intel Xeon).", "PBEsol relaxation of a wire, in VASP, 2 runs (54 atoms): 1,399 to 2,097 s each on 32 vCPUs (AMD EPYC).", "r²SCAN relaxation of a wire, in VASP, 2 runs (54 atoms): 3,418 to 5,416 s each on 32 vCPUs (Intel Xeon).", "r²SCAN single point of a wire, in VASP, 3 runs (54 atoms): 3,908 to 4,248 s each on 32 vCPUs (AMD EPYC, Intel Xeon).", "r²SCAN relaxation of a wire, in VASP, which ended unfinished (54 atoms): 5,210 s on 32 vCPUs (AMD EPYC).", "r²SCAN bands of a wire, in VASP (54 atoms): 29,381 s on 32 vCPUs (AMD EPYC).", "r²SCAN single point of a bulk crystal, in VASP (4 atoms): 220 s on 16 vCPUs (AMD EPYC).", "PBEsol bands of a wire, in VASP (54 atoms): 16,588 s on 32 vCPUs (Intel Xeon).", "PBEsol single point of a wire, in VASP (54 atoms): 3,608 s on 32 vCPUs (Intel Xeon).", "PBEsol single point of a bulk crystal, in VASP (4 atoms): 96 s on 16 vCPUs (Intel Xeon).", "RPBE bands of a wire, in VASP (54 atoms): 18,710 s on 32 vCPUs (Intel Xeon).", "RPBE single point of a wire, in VASP (54 atoms): 3,070 s on 32 vCPUs (Intel Xeon).", "RPBE single point of a bulk crystal, in VASP (4 atoms): 68 s on 16 vCPUs (AMD EPYC)."]}